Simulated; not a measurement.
{"formula": "Ba2YTaO6", "space_group": "I4/m", "property": "point defect", "of": {"defect": "Zr on Y's site"}, "method": {"name": "DD-RSH-CAM supercell at one k-point, with the atoms held where r²SCAN left them after a search in PBEsol, and corrected for its size", "program": "VASP 6.6.1, with our DFT code for the band gap and the permittivities, and pydefect 0.10.1 for the correction", "known_error": "Seventeen donors' levels were 0.19 eV from measured ones on average, but the six deeper than 0.1 eV were 0.4 off and the worst 1.7."}, "notes": ["Charges from +1 to −1 were calculated, in a supercell of 60 atoms whose images lie 10.3 Å apart. There, at one mean-value k-point, away from Γ, VASP relaxed ten defect structures with PBEsol, and then, with r²SCAN, the best at each charge that the defect held. A relaxation stops, often at its first step in the second functional, once it is predicted to gain under 4 meV more in the first or 8 meV in the second, and that gain is counted. One that runs out of steps may have up to 50 meV left. The size correction (after Kumagai and Oba) uses a static permittivity of 34 to 36 by axis.", "The remaining notes are on the crystal's structure and ground state.", "In a wide-gap oxide of Ti, V, Nb, Ta, Mo or W, the gap in r²SCAN is typically 0 to 15% below the measured edge of absorption, by our tests."], "caution": "Some of these results are doubtful; see the notes after them.", "structure": {"cell": {"a": 5.965, "c": 8.48}, "sites": [["Ba", "4d", 0, 0.5, 0.25], ["Y", "2a", 0, 0, 0], ["Ta", "2b", 0, 0, 0.5], ["O", "4e", 0, 0, 0.2645], ["O", "8h", 0.2394, 0.29, 0]], "relaxed_in": "r²SCAN", "starting_structure": "a calculated one from the Materials Project"}, "values": {"stable_charges": null, "transition_levels": null}, "ground_state": {"method": "r²SCAN", "program": "our DFT code", "energy_above_hull_meV_per_atom": 0, "magnetic_order": "none"}, "notes_on_the_results": {"notes": ["VASP then ran DD-RSH-CAM on three of the defect's structures and on the perfect cell, with the atoms held. Those are the states that were stable in r²SCAN or might become so, with any other spin that lay lowest in PBEsol but that neither of the two could hold, and the hybrid hasn't tested any other charge. The valence-band top is the perfect cell's highest level, moved by r²SCAN's step from its k-point to the true top, and the gap of 6.3 eV is DD-RSH-CAM's by our DFT code. These values leave out spin–orbit coupling, which narrows the ground state's gap by 0.07 eV. DD-RSH-CAM's share of exact exchange falls from 100% at short range to 24% at long range, which is the inverse of the crystal's electronic permittivity, and is half way between at 0.3 Å. Where a band edge is made of d levels whose shell isn't full, DD-RSH-CAM's gap can be far too wide: by 1 to 3 eV in the monoxides from MnO to NiO (Liu et al., 2020, J. Phys.: Condens. Matter 32, 015502). In our tests it is 0.7 eV too wide in TiO₂, whose shell is empty, and in LiCoO₂, whose cobalt has no moment, it is 6.5 eV where HSE06 gives 4.2.", "Its levels in DD-RSH-CAM aren't settled, since at a charge of 0 and −1 a carrier has a wide orbital, which in so small a cell gains up to 0.4 eV too much by exchange with itself.", "Counting from the valence-band top, the study from r²SCAN's energies, in HSE06's gap of 5.1 eV, has (+1/0) shallow, under 0.01 eV from the conduction-band bottom by a hydrogen-like model.", "These further numbers aren't settled. By DD-RSH-CAM's own states, at +1, 0 and −1, (+1/0) lies 0.36 eV below the conduction-band bottom, and (0/−1) lies 0.26 eV below the conduction-band bottom. The energy of so spread an electron depends on the cell. At its one k-point, the perfect crystal's lowest empty level lies 0.26 eV above the conduction-band bottom, and the electron gains up to 0.43 eV by exchange with itself."]}, "run_times": {"this_property": ["Our DFT code, r²SCAN DFPT permittivity and Born charges with their ground state (10 atoms, 4×4×4 k-mesh, further k-points of its own for the field's response): 5 s on 16 vCPUs (AMD EPYC).", "Our DFT code, RPA@r²SCAN dielectric matrix at one q-point with its ground state (10 atoms, 4 k-points, 629 empty bands, 150 eV screening cutoff): 13 s on 16 vCPUs (Intel Xeon).", "Our DFT code, DD-RSH-CAM single point (10 atoms, 4×4×4 k-mesh): 28 s on 16 vCPUs (Intel Xeon).", "Our DFT code, DD-RSH-CAM's screened stand-in single point with band energies (10 atoms, 4×4×4 k-mesh, bands at 2 k-points): 34 s on 16 vCPUs (Intel Xeon).", "Our DFT code, HSE06 single point with band energies (10 atoms, 4×4×4 k-mesh, bands at 2 k-points): 33 s on 16 vCPUs (Intel Xeon).", "Our DFT code, r²SCAN single point with band energies (10 atoms, 5×5×5 k-mesh, bands at 4 k-points): 14 s on 4 vCPUs (Intel Xeon).", "Our DFT code, r²SCAN DFPT Γ-point phonons, permittivity and Born charges with their ground state (10 atoms, 4×4×4 k-mesh, further k-points of its own for the field's response): 20 s on 16 vCPUs (AMD EPYC).", "pydefect, finite-size charge corrections, 15 runs: 2 to 3 s each on 4 vCPUs (AMD EPYC), summing to 39 s.", "Its runs, timed or not, include those on the perfect crystal, and the semilocal search for the defect's structures."]}}